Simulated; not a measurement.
{"formula": "CrSbO4", "space_group": "Cmmm", "property": "altermagnetism and spin splitting", "method": {"name": "r²SCAN+U (U = 1 eV on Cr)", "program": "dft", "known_error": "Its classing of a given order agreed with a second analysis for all 137 antiferromagnets in our tests, so it is as sure as the calculated order and structure."}, "notes": ["These values belong to the calculated collinear order, which may well not be the real one, and another order would have others.", "The values leave out spin–orbit coupling.", "The remaining notes are on the crystal's structure and ground state.", "In our tests on oxides, the gap in r²SCAN with a U missed measured ones by 0.5 eV on average, and was about as often too wide as too narrow.", "r²SCAN+U can choose the wrong magnetic order, or give one to a crystal that really has none."], "structure": {"cell": {"a": 6.391, "b": 6.563, "c": 3.09}, "sites": [["Cr", "2a", 0, 0, 0], ["Sb", "2c", 0.5, 0, 0.5], ["O", "4h", 0.1948, 0, 0.5], ["O", "4i", 0, 0.3049, 0]], "relaxed_in": "r²SCAN+U (U = 1 eV on Cr)", "starting_structure": "a calculated one from the Materials Project"}, "values": {"is_altermagnet": false, "largest_spin_moment_within_a_sphere_μB": 2.44}, "ground_state": {"method": "r²SCAN+U", "program": "dft", "energy_above_hull_meV_per_atom": 10, "magnetic_order": "antiferromagnetic"}, "notes_on_the_results": {"notes": ["In the calculated order, spins are parallel out to 3.09 Å, and opposed in half of the Cr–Cr pairs at 4.58 Å and in half at 5.53 Å. The real crystal's pattern can be another.", "It isn't an altermagnet, since a translation takes one spin's atoms to the other's, which makes the two spins' bands the same at every k-point. None of the orders that were searched is one.", "The remaining notes are on the crystal's structure and ground state.", "The crystal lies 10 meV per atom above another structure of this formula, one built by analogy with a form of VSbO₄, in space group I4_1md."]}}